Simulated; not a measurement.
{"formula": "BaAgP", "space_group": "P2_13", "property": "band gap under pressure", "method": {"name": "r²SCAN+rVV10, from cells of slightly less and more volume with the shape and atoms relaxed, at 0 K", "program": "dft", "known_error": "In our tests of r²SCAN on nine mostly stiff crystals without moments, the gap's dE/d ln V was on average 1.0 eV from the measured one and its dE/dP 7 meV per GPa, though a soft crystal's error per GPa can be many times that."}, "caution": "Some of these results are doubtful; see the notes after them.", "values": {"gap_slope_with_pressure_meV_per_GPa": -18.0, "gap_slope_with_log_volume_eV": 0.83, "least_direct_gap_slope_with_log_volume_eV": 0.89, "hydrostatic_bulk_modulus_GPa": 46.3}, "structure": {"cell": {"a": 6.825}, "sites": [["Ba", "4a", 0.0864, 0.0864, 0.0864], ["Ag", "4a", 0.3992, 0.3992, 0.3992], ["P", "4a", 0.8116, 0.8116, 0.8116]], "relaxed_in": "r²SCAN+rVV10", "starting_structure": "a calculated one from the Alexandria database"}, "ground_state": {"method": "r²SCAN+rVV10", "program": "dft", "energy_above_hull_meV_per_atom": 58, "band_gap_eV": 1.09, "magnetic_order": "none"}, "notes_on_the_results": {"notes": ["With 2% less and more volume (steps of 0.02 in ln V), and the shape and atoms relaxed, the pressure changes by +0.97 and −0.88 GPa, which is a bulk modulus of 46.3 GPa.", "The r²SCAN+rVV10 gap changes by −15 meV when squeezed and by +18 meV when stretched, so dE/d ln V is 0.83 eV and dE/dP is −18.0 meV per GPa.", "The least direct gap changes by −17 meV when squeezed and by +19 meV when stretched, so its dE/d ln V is 0.89 eV and its dE/dP is −19.3 meV per GPa.", "A slope of under 1 eV in the volume is within the method's error, so even its sign is unsure.", "The remaining notes are on the crystal's structure and ground state.", "The crystal lies 58 meV per atom above another structure of this formula, a measured one (COD 7209317) in space group P6_3/mmc.", "At its size, the gap in r²SCAN+rVV10 is typically 20 to 40% too narrow, by our tests, and can be under half the real one."]}, "run_times": {"this_property": ["r²SCAN+rVV10 relaxation in a fixed cell, 3 runs (12 atoms, 128 k-points): from 11 s (2 steps) to 25 s (4 steps) on 16 vCPUs, summing to 48 s.", "r²SCAN+rVV10 single point with band energies, 3 runs (12 atoms, 32 k-points, bands at 20 k-points): 20 to 23 s each on 4 vCPUs (Intel Xeon), summing to 64 s.", "Together these used 17 vCPU-minutes."]}}